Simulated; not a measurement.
{"step": "WOCl4* + Si* → WOCl3* + SiCl*", "face": "W(110)", "about": "Part of a network of reactions for the thermal atomic layer deposition of W on itself. The slab was cut from the crystal at rev-vdW-DF2's lattice (a = 3.172 Å), and is 6.7 Å thick, with its lowest 50% of atoms held. In rev-vdW-DF2's tests of this slab with Cl, CO and an adatom, a finer k-mesh than the energies' moved an energy of adsorption by up to 0.04 eV (2.1%), a wider cell (where the site was the same) by 0.010 eV (0.5%), and more held layers by 0.02 eV (0.8%), where the percentages are of those energies' mean size.", "method": "Plane-wave PAW DFT in our DFT code. rev-vdW-DF2 made the structures and vibrations, from starts that learned potentials proposed, and r²SCAN+rVV10, optB88-vdW and RPBE are single points on those structures. optB88-vdW is close kin to rev-vdW-DF2, so their agreement shows little, and RPBE has no dispersion, so it binds large fragments too weakly. A star marks what is adsorbed. Each fragment is alone in its cell on a clean face, where a film that grows is crowded and rough. Energies are electronic, with no zero-point energy unless they say so. The slab is W64, with its lowest 32 atoms held, in a cell of 1.14 nm² by 25 Å, with a dipole correction. Its k-mesh is 3×3 for structures and 3×3 for energies, which are extrapolated from a Gaussian smearing of 0.2 eV. Each energy had a search for lower electronic states. rev-vdW-DF2's also tested for a magnet, and the other methods have spin only where it found one. Wavenumbers are with the slab held still, so by the reduced mass the stretch of a bond to one of its atoms is too low, by up to about half where that atom is much the lighter. Reactants and products are each at their lowest found, and apart, from runs that aren't among those timed here. For a metal complex that any cycle doses, a whole silane, H2, O2, O3 and N2O, that is only among the forms in which it lands from the gas. Atoms count as bonded within 1.22 times the sum of their covalent radii plus 0.1 Å, and hollows of different stacking aren't told apart.", "search": "The learned potential PET-MAD began 36 scans and 80 guesses with the bonds half made, and refined the lowest, which it also tried at 24 other places. Another learned potential climbed from 32 copies of the lowest tops. A second search began from a low pose of WOCl4* that DFT had relaxed. DFT tried 1 of the lowest paths, and a lower one may exist. Moves between sites and conformers are taken to be faster than the step. One calculator jumped between all these structures, which is the likely cause of any warning on its trajectory's energy.", "known_errors": ["Against 15 barriers of small molecules on Ru, Rh, Ir and NiAl, derived from measurements (three are those of functionals that match molecular beams, one of them RPBE), the mean absolute error was 0.41 eV (46% of the mean size) in rev-vdW-DF2, 0.50 (55%) in r²SCAN+rVV10, 0.35 (39%) in optB88-vdW and 0.16 (18%) in RPBE. On average rev-vdW-DF2 put the 7 from the gas 0.56 eV (77%) too low, the 5 splittings on the surface 0.29 eV (31%) too low and the 3 recombinations 0.28 eV (22%) too high. In rev-vdW-DF2, 29 differences between them of over 0.2 eV (0.87 on average) were 58% off, and 86% had the right sign. So rev-vdW-DF2 missed our pass mark (0.2 eV and 25%, with differences under 50% off and 85% right in sign). RPBE met it. Trends between faces are barely tested. No measured case had a halogen, a precursor or a large ligand, or was on Mo or a silicide.", "In all 26 whole reactions that were checked against tabulated enthalpies (of metal halides, carbonyls and RuO₄), all four methods put the way from the gaseous precursor to the film too far uphill, by a mean 1.6 to 1.9 eV a molecule (47% to 57% of the mean size). Their spread doesn't show this error, and how it's shared among the steps is unknown.", "A random 162 steps were searched again on PET-MAD alone, about three times as hard and from another seed. In rev-vdW-DF2 its top was over 0.1 eV lower (about 14% of a typical barrier) in 24, and that much higher in 11. Only 10 of the lower ones were converged saddles that lead to the products, and those were at most 0.5 eV lower.", "As a test of the program alone, VASP made r²SCAN+rVV10 single points on the same structures for 1099 steps of smaller fragments without spin. Its barriers differed from our DFT code's by a mean 0.004 eV (0.6% of their mean size), and by at most 0.03."], "outcome": "The top is a saddle that was converged on DFT's forces, with a negative curvature along its mode. DFT relaxations from its two sides gave the structures before and after it. Those could stop at 0.05 eV/Å, so either may be a shelf and no true minimum.", "top_above_the_reactants_eV": {"rev-vdW-DF2": 0.77, "r²SCAN+rVV10": 0.84, "optB88-vdW": 0.78, "RPBE": 0.67, "range": "0.17 eV, 22% of their mean size (0.07 eV without RPBE)"}, "reaction_energy_eV": {"rev-vdW-DF2": -0.52, "r²SCAN+rVV10": -0.51, "optB88-vdW": -0.57, "RPBE": -1.07, "range": "0.56 eV, 84% of their mean size (0.06 eV without RPBE)", "signs": "agree"}, "rates": {"about": "By transition-state theory, at kT/h over the highest in free energy of the top and the two sides, with no tunnelling, diffusion or count of equivalent paths. Where two fragments meet, a constant is per site, and is to be multiplied by both coverages. The adsorbate's atoms vibrate harmonically on a rigid slab, with imaginary modes and those under 50 cm⁻¹ raised to that, which understates the entropy of what is loosely bound.", "°C": [200, 300, 400], "forward": {"rev-vdW-DF2_zero_point_change_to_the_top_eV": -0.01, "rev-vdW-DF2_prefactor_over_the_top_at_300_°C_per_s": "7.9e+12", "log10_rate_constant_per_s": {"rev-vdW-DF2": [4.8, 6.2, 7.2], "r²SCAN+rVV10": [4.0, 5.6, 6.7], "optB88-vdW": [4.6, 6.1, 7.1], "RPBE": [5.9, 7.1, 8.0], "range": [1.9, 1.5, 1.3], "range_without_RPBE": [0.8, 0.6, 0.5]}}, "backward": {"rev-vdW-DF2_zero_point_change_to_the_top_eV": -0.02, "rev-vdW-DF2_prefactor_over_the_top_at_300_°C_per_s": "2.2e+12", "log10_rate_constant_per_s": {"rev-vdW-DF2": [-1.2, 1.2, 2.9], "r²SCAN+rVV10": [-1.8, 0.7, 2.4], "optB88-vdW": [-1.9, 0.6, 2.4], "RPBE": [-6.0, -2.7, -0.5], "range": [4.8, 3.9, 3.4], "range_without_RPBE": [0.7, 0.6, 0.5]}}}, "in_rev-vdW-DF2": {"apart": {"WOCl4*": "W to 4 W; Cl to 1 W (×3); O to 3 W", "Si*": "Si to 4 W", "WOCl3*": "W to 4 W; Cl to 1 W (×2); O to 1 W", "SiCl*": "Si to 4 W"}, "along_the_path": {"before": {"eV_against_the_top_on_the_structures_mesh": -0.39, "parting_W1–Cl3_Å": 2.45, "forming_Cl3–Si7_Å": 3.01, "bonded": "W to 4 W; Cl to 2 W (×2); Cl to 1 W; O to 1 W; Si to 4 W"}, "top": {"eV_against_the_top_on_the_structures_mesh": 0.0, "parting_W1–Cl3_Å": 3.14, "forming_Cl3–Si7_Å": 2.25, "bonded": "W to 4 W; Cl to 2 W (×2); Cl to 1 W; O to 1 W; Si to 4 W"}, "after": {"eV_against_the_top_on_the_structures_mesh": -0.97, "parting_W1–Cl3_Å": 5.43, "forming_Cl3–Si7_Å": 2.07, "bonded": "W to 4 W; Cl to 2 W (×2); O to 1 W; Si to 4 W"}}, "at_the_top": {"bonds_to_the_slab_Å": {"W1–W(s)": [2.74, 2.74, 2.84, 3.37], "Cl2–W(s)": [2.54, 2.71], "Cl3–W(s)": [2.75], "Cl4–W(s)": [2.54, 2.71], "O6–W(s)": [2.01], "Si7–W(s)": [2.46, 2.46, 2.79, 2.85]}, "own_bonds_Å": {"W1–Cl2": 2.54, "W1–Cl4": 2.54, "W1–Cl5": 2.33, "W1–O6": 1.82, "Cl3–Si7": 2.25}, "bader_charge_e": -1.63, "bader_charges_e": {"W1": 1.4, "Cl2": -0.55, "Cl3": -0.66, "Cl4": -0.55, "Cl5": -0.52, "O6": -0.94, "Si7": 0.18}, "work_function_eV": {"clean": 5.02, "with_it": 5.3}, "d_band_centre_of_the_bonded_atoms_when_clean_eV": 0.0, "largest_move_of_a_slab_atom_Å": 0.21, "wavenumbers_cm-1": "70i 16 68 77 88 102 106 110 138 149 151 180 230 230 249 271 296 339 356 450 680", "structure_Å": "W1 0.00 0.00 2.22; Cl2 1.74 1.85 2.27; Cl3 -2.49 1.77 2.93; Cl4 -1.16 -2.26 2.27; Cl5 -0.27 0.19 4.53; O6 1.48 -1.04 2.03; Si7 -4.08 2.89 1.80; W(s) -1.37 -1.01 0.06; W(s) -2.21 1.56 0.21; W(s) 1.47 -1.04 0.02; W(s) 0.50 1.63 0.06; W(s) 3.25 1.57 0.03; W(s) -0.40 -3.59 0.03; W(s) -5.91 4.18 0.04; W(s) -5.03 1.52 -0.01; W(s) -3.11 4.24 -0.01"}}, "run_times": ["a search for a fragment's poses with the learned potential PET-MAD (70 atoms): 774 s on 16 vCPUs (AMD EPYC).", "a search for a step's saddles with the learned potential PET-MAD, 2 runs (71 atoms): 1,331 to 1,862 s each on 16 vCPUs (AMD EPYC, Intel Xeon).", "rev-vdW-DF2 search for a saddle and its ends in our DFT code, with the learned potential PET-MAD choosing the steps, 3 runs (71 atoms): 881 to 6,187 s each on 16 vCPUs (AMD EPYC, Intel Xeon).", "rev-vdW-DF2 relaxation of a slab in our DFT code (64 atoms): 78 s on 16 vCPUs (Intel Xeon).", "rev-vdW-DF2 single point on a slab in our DFT code, with a search for lower electronic states, 3 runs (64 to 71 atoms): 122 to 353 s each on 16 vCPUs (AMD EPYC, Intel Xeon).", "r²SCAN+rVV10 single point on a slab in our DFT code, with a search for lower electronic states, 2 runs (64 to 71 atoms): 151 to 287 s each on 16 vCPUs (AMD EPYC, Intel Xeon).", "optB88-vdW single point on a slab in our DFT code, with a search for lower electronic states, 2 runs (64 to 71 atoms): 45 to 163 s each on 16 vCPUs (AMD EPYC, Intel Xeon).", "RPBE single point on a slab in our DFT code, with a search for lower electronic states, 2 runs (64 to 71 atoms): 29 to 131 s each on 16 vCPUs (AMD EPYC, Intel Xeon).", "searches for saddles and their ends with a learned potential, and not DFT (71 atoms): 23 s on one shared H100.", "rev-vdW-DF2 force constants of an adsorbate by finite differences in our DFT code, 2 runs (71 atoms): 486 to 816 s each on 16 vCPUs (AMD EPYC)."]}